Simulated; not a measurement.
{"material": "β-Ga₂O₃/β-Al₀.₇₅Ga₁.₂₅O₃ on β-Al₀.₇₅Ga₁.₂₅O₃(010)", "family": "junctions of β-Ga₂O₃'s alloys", "design": {"substrate": "beta-Al0.75Ga1.25O3", "face": "010", "first": "beta-Ga2O3", "second": "beta-Al0.75Ga1.25O3"}, "junction": "β-Ga₂O₃/β-Al₀.₇₅Ga₁.₂₅O₃ on β-Al₀.₇₅Ga₁.₂₅O₃(010)", "structure": "β-gallia", "substrate": "β-Al₀.₇₅Ga₁.₂₅O₃", "face": "(010)", "method": {"program": "dft", "version": "0.2.0 for most permittivities and relaxations of superlattices", "settings": "PAW at 520 eV. Each layer is relaxed in r²SCAN as a strained bulk crystal. Its band edges are those of a dielectric-dependent hybrid, which is PBE0 with its share of exact exchange set once to the inverse of the layer's electronic permittivity in r²SCAN. r²SCAN adds the shifts from a finer k-mesh and from spin–orbit coupling. The potentials at the atoms of an r²SCAN superlattice line up the two layers, whose middles are held while the interfaces relax, and the barriers are the mean of its two interfaces'."}, "check_against_measurements": {"summary": "The barrier for electrons was compared with 10 measured junctions of β-(Al,Ga)₂O₃ on β-Ga₂O₃ (Bhuiyan et al., 2020, 2021 and 2023; Wakabayashi et al., 2018), each a valence offset from photoemission plus measured gaps, with up to 52% Al, which was rounded to eighths. Its mean error was 0.07 eV in a value and 0.12 eV in a change between two junctions, but nine of the ten come from one laboratory and are uncertain by 0.15 to 0.2 eV, and four are on (100), which isn't offered here since its calculated value depends by up to 0.2 eV on where the alloy's cell is cut. The barrier for holes, on which the type of alignment rests, failed its check, and the face's effect, alloys with In or more Al, other substrates and the gaps are unchecked.", "properties": {"barrier for electrons": {"bar": "met", "least_change_taken_as_resolved": "0.2 eV"}}, "failed": {"barrier for holes": "an error in a change of 0.133 eV, against a bar of 0.06 and 0.125 for predicting no change"}}, "warnings": "An alloy is one small ordered cell, the interfaces are undoped, and the atoms don't vibrate. Whether a layer could be grown, or would relax its strain, separate or take another structure, is untested.", "definitions": "The barrier for electrons is the second layer's conduction edge less the first's, and that for holes is the first's valence edge less the second's. Of the four methods, the last is the result, and the only one that the check against measurements speaks of. The substrate only sets the lattice in the plane. Strain is positive under tension, against a lattice that in an alloy is interpolated linearly between calculated ones.", "barriers_from_the_first_layer_into_the_second_eV": {"r²SCAN": {"electrons": 0.738, "holes": -0.209}, "HSE06": {"electrons": 0.706, "holes": -0.191}, "dielectric-dependent hybrid": {"electrons": 0.8, "holes": -0.032}, "that hybrid with spin–orbit coupling": {"electrons": 0.8, "holes": -0.032}}, "calculated_alignment": "between straddling and staggered, as one barrier is under 0.1 eV", "layers": [{"material": "β-Ga₂O₃", "is_an_ordered_model_of_an_alloy": false, "strains_along_the_cell_vectors_in_the_plane_percent": [-1.22, -1.37], "principal_strains_in_the_plane_percent": [-1.43, -1.21], "strain_along_the_growth_percent": 0.84, "mean_bonds_A": {"Ga–O": 1.988, "Ga–O in tetrahedra": 1.836}, "electronic_permittivity_r2scan": 3.75, "share_of_exact_exchange": 0.267, "orbitals_of_the_edges_r2scan": {"valence": {"O 2p": 0.985, "Ga 3d": 0.013}, "conduction": {"O 2s": 0.324, "O 2p": 0.011, "Ga 4s": 0.658, "Ga 4p": 0.007}}, "gap_eV": {"r²SCAN": 3.161, "HSE06": 4.311, "dielectric-dependent hybrid": 5.204, "that hybrid with spin–orbit coupling": 5.204}, "structure_before_relaxing_A": {"symbols": ["O", "O", "O", "O", "O", "O", "O", "O", "O", "O", "O", "O", "Ga", "Ga", "Ga", "Ga", "Ga", "Ga", "Ga", "Ga"], "cell": [[5.738, 0.0, 0.0], [-2.903396, 11.732079, 0.0], [0.0, 0.0, 3.063247]], "positions": [[0.15212, 1.935793, 0.0], [2.728206, 2.02965, 0.0], [0.034582, 5.819111, 0.0], [2.800022, 5.912968, 0.0], [0.106397, 9.70243, 0.0], [2.682484, 9.796286, 0.0], [4.25172, 0.046928, 1.531623], [1.558095, 3.83639, 1.531623], [4.134182, 3.930247, 1.531623], [-1.299578, 7.801833, 1.531623], [1.276508, 7.895689, 1.531623], [-1.417117, 11.685151, 1.531623], [2.949113, 3.988907, 0.0], [-0.114509, 7.743172, 0.0], [1.337189, 1.877133, 1.531623], [1.497415, 9.854947, 1.531623], [4.300404, 1.055887, 0.0], [-1.4658, 10.676192, 0.0], [-0.014102, 4.810153, 1.531623], [2.848706, 6.921927, 1.531623]]}, "structure_after_relaxing_A": {"symbols": ["O", "O", "O", "O", "O", "O", "O", "O", "O", "O", "O", "O", "Ga", "Ga", "Ga", "Ga", "Ga", "Ga", "Ga", "Ga"], "cell": [[5.738, 0.0, 0.0], [-2.903396, 11.732079, 0.0], [0.0, 0.0, 3.06445]], "positions": [[0.144521, 1.948609, 0.0], [2.720323, 2.024743, 0.0], [0.021279, 5.822645, 0.0], [2.813325, 5.909434, 0.0], [0.114281, 9.707337, 0.0], [2.690083, 9.783471, 0.0], [4.265023, 0.043394, 1.532225], [1.565979, 3.841297, 1.532225], [4.141781, 3.917431, 1.532225], [-1.307177, 7.814649, 1.532225], [1.268624, 7.890783, 1.532225], [-1.430419, 11.688685, 1.532225], [2.953961, 3.995037, 0.0], [-0.119357, 7.737042, 0.0], [1.332341, 1.871003, 1.532225], [1.502263, 9.861077, 1.532225], [4.296075, 1.054039, 0.0], [-1.461471, 10.67804, 0.0], [-0.009773, 4.812001, 1.532225], [2.844377, 6.920079, 1.532225]]}}, {"material": "β-Al₀.₇₅Ga₁.₂₅O₃", "is_an_ordered_model_of_an_alloy": true, "strains_along_the_cell_vectors_in_the_plane_percent": [0.0, 0.0], "principal_strains_in_the_plane_percent": [-0.0, 0.0], "strain_along_the_growth_percent": -0.58, "mean_bonds_A": {"Al–O": 1.932, "Ga–O": 1.984, "Ga–O in tetrahedra": 1.841}, "electronic_permittivity_r2scan": 3.44, "share_of_exact_exchange": 0.29, "orbitals_of_the_edges_r2scan": {"valence": {"O 2p": 0.985, "Ga 3d": 0.005}, "conduction": {"O 2s": 0.309, "O 2p": 0.053, "Al 3s": 0.129, "Ga 4s": 0.496, "Ga 4p": 0.012}}, "gap_eV": {"r²SCAN": 3.689, "HSE06": 4.825, "dielectric-dependent hybrid": 5.972, "that hybrid with spin–orbit coupling": 5.973}, "structure_before_relaxing_A": {"symbols": ["O", "O", "O", "O", "O", "O", "O", "O", "O", "O", "O", "O", "Al", "Al", "Al", "Ga", "Ga", "Ga", "Ga", "Ga"], "cell": [[5.738, 0.0, 0.0], [-2.903396, 11.732079, 0.0], [0.0, 0.0, 2.991]], "positions": [[0.15212, 1.935793, 0.0], [2.728206, 2.02965, 0.0], [0.034582, 5.819111, 0.0], [2.800022, 5.912968, 0.0], [0.106397, 9.70243, 0.0], [2.682484, 9.796286, 0.0], [4.25172, 0.046928, 1.4955], [1.558095, 3.83639, 1.4955], [4.134182, 3.930247, 1.4955], [-1.299578, 7.801833, 1.4955], [1.276508, 7.895689, 1.4955], [-1.417117, 11.685151, 1.4955], [2.949113, 3.988907, 0.0], [-0.114509, 7.743172, 0.0], [1.337189, 1.877133, 1.4955], [1.497415, 9.854947, 1.4955], [4.300404, 1.055887, 0.0], [-1.4658, 10.676192, 0.0], [-0.014102, 4.810153, 1.4955], [2.848706, 6.921927, 1.4955]]}, "structure_after_relaxing_A": {"symbols": ["O", "O", "O", "O", "O", "O", "O", "O", "O", "O", "O", "O", "Al", "Al", "Al", "Ga", "Ga", "Ga", "Ga", "Ga"], "cell": [[5.738, 0.0, 0.0], [-2.903396, 11.732079, 0.0], [0.0, 0.0, 2.973587]], "positions": [[0.208004, 1.953868, 0.0], [2.710891, 2.075685, 0.0], [0.019542, 5.85516, 0.0], [2.798989, 5.834285, 0.0], [0.080509, 9.649936, 0.0], [2.70541, 9.78351, 0.0], [4.257364, 0.053898, 1.486793], [1.571164, 3.815975, 1.486793], [4.086894, 3.926455, 1.486793], [-1.266184, 7.754303, 1.486793], [1.24166, 7.859703, 1.486793], [-1.412066, 11.775427, 1.486793], [2.919724, 3.990357, 0.0], [-0.10968, 7.711602, 0.0], [1.368629, 1.90306, 1.486793], [1.4819, 9.856323, 1.486793], [4.317412, 1.122059, 0.0], [-1.453386, 10.705687, 0.0], [-0.030738, 4.787496, 1.486793], [2.850003, 6.906006, 1.486793]]}}], "superlattice": {"thicknesses_A": {"β-Al₀.₇₅Ga₁.₂₅O₃": 10.4, "β-Ga₂O₃": 10.7}, "atoms_held": [2, 5, 9, 12, 16, 19, 22, 25, 29, 32, 36, 39, 44, 47, 50, 53, 58, 61, 64, 67, 71, 74, 78, 81, 85, 88, 93, 96, 100, 103, 107, 110, 113, 116, 121, 124, 127, 130, 135, 138], "structure_before_relaxing_A": {"symbols": ["O", "O", "O", "O", "O", "O", "O", "O", "O", "O", "O", "O", "O", "O", "O", "O", "O", "O", "O", "O", "O", "O", "O", "O", "O", "O", "O", "O", "O", "O", "O", "O", "O", "O", "O", "O", "O", "O", "O", "O", "O", "O", "Al", "Al", "Al", "Al", "Al", "Al", "Al", "Al", "Al", "Al", "Ga", "Ga", "Ga", "Ga", "Ga", "Ga", "Ga", "Ga", "Ga", "Ga", "Ga", "Ga", "Ga", "Ga", "Ga", "Ga", "Ga", "Ga", "O", "O", "O", "O", "O", "O", "O", "O", "O", "O", "O", "O", "O", "O", "O", "O", "O", "O", "O", "O", "O", "O", "O", "O", "O", "O", "O", "O", "O", "O", "O", "O", "O", "O", "O", "O", "O", "O", "O", "O", "O", "O", "Ga", "Ga", "Ga", "Ga", "Ga", "Ga", "Ga", "Ga", "Ga", "Ga", "Ga", "Ga", "Ga", "Ga", "Ga", "Ga", "Ga", "Ga", "Ga", "Ga", "Ga", "Ga", "Ga", "Ga", "Ga", "Ga", "Ga", "Ga"], "cell": [[5.738, 0.0, 0.0], [-2.903396, 11.732079, 0.0], [0.0, 0.0, 21.13313]], "positions": [[0.208004, 1.953868, 0.0], [0.208004, 1.953868, 2.973587], [0.208004, 1.953868, 5.947174], [0.208004, 1.953868, 8.920761], [2.710891, 2.075685, 2.973587], [2.710891, 2.075685, 5.947174], [2.710891, 2.075685, 8.920761], [0.019542, 5.85516, 0.0], [0.019542, 5.85516, 2.973587], [0.019542, 5.85516, 5.947174], [0.019542, 5.85516, 8.920761], [2.798989, 5.834285, 2.973587], [2.798989, 5.834285, 5.947174], [2.798989, 5.834285, 8.920761], [0.080509, 9.649936, 0.0], [0.080509, 9.649936, 2.973587], [0.080509, 9.649936, 5.947174], [0.080509, 9.649936, 8.920761], [2.70541, 9.78351, 2.973587], [2.70541, 9.78351, 5.947174], [2.70541, 9.78351, 8.920761], [4.257364, 0.053898, 1.486793], [4.257364, 0.053898, 4.46038], [4.257364, 0.053898, 7.433967], [1.571164, 3.815975, 1.486793], [1.571164, 3.815975, 4.46038], [1.571164, 3.815975, 7.433967], [1.571164, 3.815975, 10.407554], [4.086894, 3.926455, 1.486793], [4.086894, 3.926455, 4.46038], [4.086894, 3.926455, 7.433967], [-1.266184, 7.754303, 1.486793], [-1.266184, 7.754303, 4.46038], [-1.266184, 7.754303, 7.433967], [-1.266184, 7.754303, 10.407554], [1.24166, 7.859703, 1.486793], [1.24166, 7.859703, 4.46038], [1.24166, 7.859703, 7.433967], [1.49133, 0.043348, 1.486793], [1.49133, 0.043348, 4.46038], [1.49133, 0.043348, 7.433967], [1.49133, 0.043348, 10.407554], [2.919724, 3.990357, 0.0], [2.919724, 3.990357, 2.973587], [2.919724, 3.990357, 5.947174], [2.919724, 3.990357, 8.920761], [-0.10968, 7.711602, 2.973587], [-0.10968, 7.711602, 5.947174], [-0.10968, 7.711602, 8.920761], [1.368629, 1.90306, 1.486793], [1.368629, 1.90306, 4.46038], [1.368629, 1.90306, 7.433967], [1.4819, 9.856323, 1.486793], [1.4819, 9.856323, 4.46038], [1.4819, 9.856323, 7.433967], [1.4819, 9.856323, 10.407554], [4.317412, 1.122059, 0.0], [4.317412, 1.122059, 2.973587], [4.317412, 1.122059, 5.947174], [4.317412, 1.122059, 8.920761], [-1.453386, 10.705687, 2.973587], [-1.453386, 10.705687, 5.947174], [-1.453386, 10.705687, 8.920761], [-0.030738, 4.787496, 1.486793], [-0.030738, 4.787496, 4.46038], [-0.030738, 4.787496, 7.433967], [2.850003, 6.906006, 1.486793], [2.850003, 6.906006, 4.46038], [2.850003, 6.906006, 7.433967], [2.850003, 6.906006, 10.407554], [0.144521, 1.948609, 11.93978], [0.144521, 1.948609, 15.00423], [0.144521, 1.948609, 18.06868], [2.720323, 2.024743, 11.93978], [2.720323, 2.024743, 15.00423], [2.720323, 2.024743, 18.06868], [2.720323, 2.024743, 0.0], [0.021279, 5.822645, 11.93978], [0.021279, 5.822645, 15.00423], [0.021279, 5.822645, 18.06868], [2.813325, 5.909434, 11.93978], [2.813325, 5.909434, 15.00423], [2.813325, 5.909434, 18.06868], [2.813325, 5.909434, 0.0], [0.114281, 9.707337, 11.93978], [0.114281, 9.707337, 15.00423], [0.114281, 9.707337, 18.06868], [2.690083, 9.783471, 11.93978], [2.690083, 9.783471, 15.00423], [2.690083, 9.783471, 18.06868], [2.690083, 9.783471, 0.0], [4.265023, 0.043394, 10.407554], [4.265023, 0.043394, 13.472004], [4.265023, 0.043394, 16.536455], [4.265023, 0.043394, 19.600905], [1.565979, 3.841297, 13.472004], [1.565979, 3.841297, 16.536455], [1.565979, 3.841297, 19.600905], [4.141781, 3.917431, 10.407554], [4.141781, 3.917431, 13.472004], [4.141781, 3.917431, 16.536455], [4.141781, 3.917431, 19.600905], [-1.307177, 7.814649, 13.472004], [-1.307177, 7.814649, 16.536455], [-1.307177, 7.814649, 19.600905], [1.268624, 7.890783, 10.407554], [1.268624, 7.890783, 13.472004], [1.268624, 7.890783, 16.536455], [1.268624, 7.890783, 19.600905], [-1.430419, 11.688685, 13.472004], [-1.430419, 11.688685, 16.536455], [-1.430419, 11.688685, 19.600905], [2.953961, 3.995037, 11.93978], [2.953961, 3.995037, 15.00423], [2.953961, 3.995037, 18.06868], [-0.119357, 7.737042, 11.93978], [-0.119357, 7.737042, 15.00423], [-0.119357, 7.737042, 18.06868], [-0.119357, 7.737042, 0.0], [1.332341, 1.871003, 10.407554], [1.332341, 1.871003, 13.472004], [1.332341, 1.871003, 16.536455], [1.332341, 1.871003, 19.600905], [1.502263, 9.861077, 13.472004], [1.502263, 9.861077, 16.536455], [1.502263, 9.861077, 19.600905], [4.296075, 1.054039, 11.93978], [4.296075, 1.054039, 15.00423], [4.296075, 1.054039, 18.06868], [-1.461471, 10.67804, 11.93978], [-1.461471, 10.67804, 15.00423], [-1.461471, 10.67804, 18.06868], [-1.461471, 10.67804, 0.0], [-0.009773, 4.812001, 10.407554], [-0.009773, 4.812001, 13.472004], [-0.009773, 4.812001, 16.536455], [-0.009773, 4.812001, 19.600905], [2.844377, 6.920079, 13.472004], [2.844377, 6.920079, 16.536455], [2.844377, 6.920079, 19.600905]]}, "structure_after_relaxing_A": {"symbols": ["O", "O", "O", "O", "O", "O", "O", "O", "O", "O", "O", "O", "O", "O", "O", "O", "O", "O", "O", "O", "O", "O", "O", "O", "O", "O", "O", "O", "O", "O", "O", "O", "O", "O", "O", "O", "O", "O", "O", "O", "O", "O", "Al", "Al", "Al", "Al", "Al", "Al", "Al", "Al", "Al", "Al", "Ga", "Ga", "Ga", "Ga", "Ga", "Ga", "Ga", "Ga", "Ga", "Ga", "Ga", "Ga", "Ga", "Ga", "Ga", "Ga", "Ga", "Ga", "O", "O", "O", "O", "O", "O", "O", "O", "O", "O", "O", "O", "O", "O", "O", "O", "O", "O", "O", "O", "O", "O", "O", "O", "O", "O", "O", "O", "O", "O", "O", "O", "O", "O", "O", "O", "O", "O", "O", "O", "O", "O", "Ga", "Ga", "Ga", "Ga", "Ga", "Ga", "Ga", "Ga", "Ga", "Ga", "Ga", "Ga", "Ga", "Ga", "Ga", "Ga", "Ga", "Ga", "Ga", "Ga", "Ga", "Ga", "Ga", "Ga", "Ga", "Ga", "Ga", "Ga"], "cell": [[5.738, 0.0, 0.0], [-2.903396, 11.732079, 0.0], [0.0, 0.0, 21.13313]], "positions": [[0.178285, 1.949341, 0.036878], [0.20971, 1.950557, 2.974415], [0.208004, 1.953868, 5.947174], [0.17553, 1.951749, 8.866321], [2.712957, 2.071134, 2.973711], [2.710891, 2.075685, 5.947174], [2.722678, 2.075161, 8.874963], [0.020216, 5.815018, -0.026579], [0.016978, 5.85205, 2.966933], [0.019542, 5.85516, 5.947174], [0.021845, 5.868797, 8.925363], [2.792395, 5.82787, 2.976351], [2.798989, 5.834285, 5.947174], [2.803615, 5.838845, 8.927548], [0.103944, 9.70317, -0.025386], [0.083372, 9.654637, 2.974294], [0.080509, 9.649936, 5.947174], [0.087435, 9.651458, 8.923698], [2.704955, 9.797189, 2.972204], [2.70541, 9.78351, 5.947174], [2.695117, 9.78342, 8.930606], [4.258173, 0.048013, 1.47731], [4.257364, 0.053898, 4.46038], [4.251497, 0.043683, 7.42889], [1.571682, 3.815336, 1.484549], [1.571164, 3.815975, 4.46038], [1.571809, 3.821, 7.428496], [1.575407, 3.851869, 10.378103], [4.077955, 3.938787, 1.487673], [4.086894, 3.926455, 4.46038], [4.087701, 3.940934, 7.424362], [-1.298918, 7.773014, 1.536521], [-1.266184, 7.754303, 4.46038], [-1.26634, 7.76001, 7.429574], [-1.286761, 7.782587, 10.370126], [1.256696, 7.869955, 1.526293], [1.24166, 7.859703, 4.46038], [1.243144, 7.858549, 7.429116], [1.488916, 0.035928, 1.470648], [1.49133, 0.043348, 4.46038], [1.488891, 0.032802, 7.442704], [1.48019, -0.029069, 10.443874], [2.919515, 3.988647, -0.000848], [2.919174, 3.987265, 2.976041], [2.919724, 3.990357, 5.947174], [2.921316, 3.992113, 8.902197], [-0.104172, 7.714156, 2.988212], [-0.10968, 7.711602, 5.947174], [-0.100838, 7.72206, 8.906995], [1.373792, 1.897124, 1.492513], [1.368629, 1.90306, 4.46038], [1.373079, 1.896973, 7.420462], [1.491919, 9.858676, 1.477576], [1.4819, 9.856323, 4.46038], [1.481617, 9.855136, 7.434576], [1.489685, 9.855647, 10.433917], [4.302115, 1.098441, -0.022854], [4.320756, 1.114142, 2.966783], [4.317412, 1.122059, 5.947174], [4.302248, 1.098496, 8.923727], [-1.449086, 10.707192, 2.968566], [-1.453386, 10.705687, 5.947174], [-1.455649, 10.68196, 8.923648], [-0.032216, 4.775193, 1.483513], [-0.030738, 4.787496, 4.46038], [-0.027824, 4.792291, 7.438315], [2.840004, 6.889421, 1.485031], [2.850003, 6.906006, 4.46038], [2.853136, 6.905162, 7.434824], [2.845974, 6.913761, 10.412022], [0.13891, 1.970832, 11.945569], [0.144521, 1.948609, 15.00423], [0.141103, 1.970454, 18.073282], [2.719706, 2.036293, 11.943996], [2.720323, 2.024743, 15.00423], [2.719836, 2.031906, 18.071042], [2.722147, 2.075033, 0.028688], [0.016778, 5.81032, 11.948611], [0.021279, 5.822645, 15.00423], [0.011618, 5.806839, 18.07418], [2.814704, 5.910897, 11.948786], [2.813325, 5.909434, 15.00423], [2.806668, 5.897715, 18.059784], [2.80532, 5.84513, -0.028081], [0.109336, 9.696698, 11.944964], [0.114281, 9.707337, 15.00423], [0.113196, 9.705082, 18.067525], [2.690627, 9.768968, 11.952188], [2.690083, 9.783471, 15.00423], [2.689685, 9.788131, 18.063025], [2.701241, 9.78179, -0.030602], [4.264642, 0.051344, 10.431152], [4.263875, 0.03927, 13.476225], [4.265023, 0.043394, 16.536455], [4.26955, 0.059286, 19.595584], [1.569629, 3.84357, 13.474648], [1.565979, 3.841297, 16.536455], [1.575724, 3.84482, 19.646291], [4.116674, 3.919198, 10.363611], [4.141922, 3.913143, 13.470316], [4.141781, 3.917431, 16.536455], [4.10491, 3.913864, 19.65809], [-1.307984, 7.815212, 13.469245], [-1.307177, 7.814649, 16.536455], [-1.321917, 7.800499, 19.593967], [1.253867, 7.872598, 10.380173], [1.264124, 7.886647, 13.471932], [1.268624, 7.890783, 16.536455], [1.266084, 7.884464, 19.593456], [-1.431873, 11.694536, 13.478226], [-1.430419, 11.688685, 16.536455], [-1.423579, 11.707771, 19.580795], [2.962497, 4.001755, 11.929403], [2.953961, 3.995037, 15.00423], [2.959963, 3.991502, 18.080897], [-0.130178, 7.722582, 11.928104], [-0.119357, 7.737042, 15.00423], [-0.122161, 7.726888, 18.073118], [-0.134085, 7.722738, -0.008787], [1.333062, 1.884677, 10.416892], [1.334103, 1.879126, 13.473914], [1.332341, 1.871003, 16.536455], [1.331503, 1.884435, 19.609878], [1.498611, 9.853356, 13.477735], [1.502263, 9.861077, 16.536455], [1.498922, 9.863237, 19.588509], [4.2953, 1.063619, 11.956427], [4.296075, 1.054039, 15.00423], [4.297922, 1.061535, 18.06225], [-1.465146, 10.673477, 11.956888], [-1.461471, 10.67804, 15.00423], [-1.460129, 10.676727, 18.064455], [-1.461295, 10.702694, -0.021824], [-0.02275, 4.805529, 10.414677], [-0.008705, 4.805078, 13.479366], [-0.009773, 4.812001, 16.536455], [-0.028229, 4.78294, 19.598954], [2.842431, 6.922283, 13.476738], [2.844377, 6.920079, 16.536455], [2.832478, 6.894502, 19.599421]]}}, "run_times": ["r²SCAN relaxation of a strained layer in the DFT code (20 atoms): 20 s on 16 vCPUs (AMD EPYC).", "r²SCAN bands and permittivity of a strained layer in the DFT code (20 atoms): 316 s on 16 vCPUs (AMD EPYC).", "r²SCAN, HSE06, dielectric-dependent hybrid and spin–orbit levels of a strained layer in the DFT code (20 atoms): 64 s on 16 vCPUs (AMD EPYC).", "r²SCAN relaxation of a strained layer in the DFT code (20 atoms): 28 s on 16 vCPUs (AMD EPYC).", "r²SCAN bands and permittivity of a strained layer in the DFT code (20 atoms): 78 s on 16 vCPUs (AMD EPYC).", "r²SCAN, HSE06, dielectric-dependent hybrid and spin–orbit levels of a strained layer in the DFT code (20 atoms): 82 s on 16 vCPUs (AMD EPYC).", "r²SCAN relaxation of the superlattice (140 atoms): 117 s on 16 vCPUs (AMD EPYC)."]}